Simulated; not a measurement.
{"formula": "Ti2FeSi2", "space_group": "C2/m", "property": "surface energy and work function", "of": {"face": "(2 0 -1)", "termination": "Ti, with Si at 0.12 Å, Ti at 0.25 Å and Si at 0.70 Å beneath it as cut"}, "method": {"name": "r²SCAN on a slab", "program": "dft", "known_error": "In our r²SCAN tests on four faces of Fe and Ni, work functions were 0.25 to 1.0 eV too low, and Fe's mean surface energy matched measurement; other magnets' are untested."}, "notes": ["The slab was started in the crystal's magnetic order, and no other was tried at the face.", "The surface stress is rough: in our test on one face of a metal, it went from 0.8 to 1.9 N/m with the mesh and the thickness.", "The moments are sizes, for each element's outermost atoms, however deep those lie. Each is within a sphere whose radius is about 0.4 of its atom's shortest bond, so a change in that bond at the face changes the value by that alone.", "The cut breaks 23.4 Ti–Ti (3.10 to 3.36 Å), 20.1 Ti–Si (2.69 Å), 6.7 Ti–Fe (2.90 Å) and 3.3 Si–Si (2.40 Å) bonds per nm², for the two new faces together.", "The slab is bare and stoichiometric. A learned potential (PET-OMat) chose its cut and starting positions, from which r²SCAN relaxed it. A reconstruction may have been missed, and no other thickness was tried.", "The remaining notes are on the crystal's structure and ground state.", "r²SCAN puts the magnetic metals Cr, Fe and Co too low in energy beside many of their compounds, so one that has been made can seem unstable, most of all where that element is among its competing phases.", "r²SCAN can give a metal moments that are too large, or that the real one lacks, and can choose the wrong order."], "values": {"surface_energy_J_per_m2": 1.68, "work_function_eV": 3.92, "tensile_surface_stress_averaged_over_directions_N_per_m": 1.2, "outer_atoms_move_out_from_slab_middle_A": {"Ti": -0.13}, "moment_within_spheres_of_topmost_atoms_μB": {"Fe": 1.66}, "their_moment_within_spheres_in_the_crystal_μB": {"Fe": 1.06}}, "structure": {"cell": {"a": 9.352, "b": 3.768, "c": 8.957, "beta": 117.84}, "sites": [["Ti", "4i", 0.0073, 0, 0.3308], ["Ti", "4i", 0.1804, 0, 0.0972], ["Fe", "4i", 0.282, 0, 0.6273], ["Si", "4i", 0.3553, 0, 0.4191], ["Si", "4i", 0.4783, 0, 0.1222]], "relaxed_in": "r²SCAN", "starting_structure": "a calculated one from the Alexandria database", "slab": {"atoms": 60, "thickness_A": 14.0, "surface_cell": {"a": 3.77, "b": 15.87, "gamma": 90.0}}}, "ground_state": {"method": "r²SCAN", "program": "dft", "energy_above_hull_meV_per_atom": 60, "magnetic_order": "antiferromagnetic"}, "run_times": {"this_property": ["The learned potential PET-OMat, first guess at the structure, which DFT may not use (20 atoms): 12 s on 4 vCPUs (AMD EPYC).", "The learned potential PET-OMat, screening and relaxations of candidate slabs, 5 runs: from 12 s (at most 96 atoms) to 2.4 min (at most 96 atoms, 10 faces) on 16 vCPUs, summing to 6.0 min.", "r²SCAN relaxation in a fixed cell, 3 runs (spin-polarised, cell with vacuum): from 39 s (20 atoms, 100 k-points, 5 steps) to 10 min (120 atoms, 12 k-points, 6 steps) on 16 vCPUs, summing to 12 min.", "r²SCAN single point, 6 runs (spin-polarised): from 75 s (20 atoms, 1,125 k-points) to 14 min (20 atoms, 840 k-points) on 16 vCPUs, summing to 27 min.", "Together these used 12 vCPU-hours.", "These runs were for 3 cuts of its faces together."]}}